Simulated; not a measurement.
{"formula": "MnZnAl2", "space_group": "I4/mmm", "property": "relaxed structure and formation energy", "method": {"name": "r²SCAN", "program": "dft", "known_error": "On magnetic metals in our tests, it missed measured formation enthalpies by 0.08 eV per atom and volumes by 2% on average. Its competing phases and elements may have used any of our builds. Put on one zero, their energies agreed within 0.13 meV per atom in nine of ten, but about one magnetic run in fifty ended in another state."}, "notes": ["A learned potential took the relaxation's first steps, and DFT finished it. No distortion of lower symmetry was looked for, except any that an order of spins or orbitals brings, so the crystal may be unstable against one.", "The hull is built from a list of measured and predicted phases of these elements, in the same method. Most of those were relaxed by a learned potential and then loosely by DFT, which in a few left the potential's cell as it was.", "In our tests the cohesive energies of 22 transition metals missed by 0.4 eV per atom on average, and a compound carries its elements' errors in proportion.", "The states at the Fermi level are averaged over about 0.1 eV.", "The formation energy is relative to antiferromagnetic δ-Mn (lower in r²SCAN than its usual form), hcp Zn and fcc Al.", "Our list of phases has no other structure of this formula, so none was compared.", "r²SCAN can give a metal moments that are too large, or that the real one lacks, and can choose the wrong order."], "values": {"formation_energy_eV_per_atom": -0.214, "energy_above_hull_meV_per_atom": 0, "cohesive_energy_eV_per_atom": 3.19, "band_gap_eV": 0.0, "states_at_fermi_level_per_eV_per_atom": 0.24, "unenhanced_sommerfeld_coefficient_mJ_per_K2_per_mol_of_atoms": 0.56, "density_g_per_cm3": 5.12, "volume_Å3_per_atom": 14.12, "magnetic_order": "antiferromagnetic", "kind_of_order_is_decided_in_this_method": true, "net_moment_μB_per_formula_unit": 0.0, "dimensions_of_bonding": 3, "is_polar": false, "nearest_neighbours_Å": {"Al–Al": 2.7, "Mn–Zn": 2.7}, "neighbours": {"Mn": "4 Zn at 2.70 Å and 8 Al at 2.72 Å [cuboctahedron]", "Zn": "4 Mn at 2.70 Å and 8 Al at 2.72 Å [cuboctahedron]", "Al": "4 Al at 2.70 Å, 4 Mn at 2.72 Å and 4 Zn at 2.72 Å [cuboctahedron]"}, "shortest_distances_of_other_pairs_Å": {"Mn–Mn": 3.81, "Zn–Zn": 3.81}, "lowest_mixture_of_other_formulas": [{"formula": "Mn3Al5", "space_group": "I4/mmm", "share_of_atoms": 0.533, "formation_energy_eV_per_atom": -0.283, "structure_is_from": "Alexandria"}, {"formula": "Zn", "share_of_atoms": 0.25}, {"formula": "Mn3Al10", "space_group": "P6_3/mmc", "share_of_atoms": 0.217, "formation_energy_eV_per_atom": -0.214, "structure_is_from": "the Materials Project"}], "energy_above_that_mixture_meV_per_atom": -17}, "structure": {"cell": {"a": 3.814, "c": 7.769}, "sites": [["Mn", "2a", 0, 0, 0], ["Zn", "2b", 0, 0, 0.5], ["Al", "4d", 0, 0.5, 0.25]], "relaxed_in": "r²SCAN", "before_relaxation": {"source": "a calculated one from the Alexandria database", "space_group": "I4/mmm", "cell": {"a": 3.749, "c": 7.784}, "sites": [["Mn", "2a", 0, 0, 0], ["Zn", "2b", 0, 0, 0.5], ["Al", "4d", 0, 0.5, 0.25]]}}, "notes_on_the_results": {"notes": ["Its electrons could fill whole bands, but these overlap the next by at least 1.90 eV."]}, "run_times": {"relaxation_and_ground_state": ["The learned potential PET-OMat, first guess at the structure, which DFT may not use (4 atoms): 9 s on 4 vCPUs (AMD EPYC).", "r²SCAN single point, 12 runs: from 4 s (4 atoms, 144 k-points, spin-polarised) to 11 s (8 atoms, 810 k-points, spin-polarised) on 4 vCPUs (Intel Xeon), summing to 87 s.", "r²SCAN single point, 2 runs (8 atoms, spin-polarised, light settings): 6 s (512 k-points) and 10 s (500 k-points) on 16 vCPUs.", "r²SCAN relaxation (4 atoms, 800 k-points, spin-polarised, 5 steps): 24 s on 4 vCPUs (Intel Xeon).", "r²SCAN relaxation, 3 runs (spin-polarised): from 9 s (4 atoms, 3,888 k-points, 6 steps) to 16 s (8 atoms, 400 k-points, 6 steps) on 16 vCPUs, summing to 38 s.", "r²SCAN single point with band energies (8 atoms, 810 k-points, bands at 175 k-points, spin-polarised): 5 s on 16 vCPUs (AMD EPYC).", "Together these used 24 vCPU-minutes."]}}